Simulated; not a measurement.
{"formula": "ZnS", "space_group": "P6_3mc", "property": "relaxed structure and ground state", "method": {"name": "revPBE+D3", "program": "dft", "in_general": "The crystal is relaxed with density functional theory in a plane-wave PAW code, using revPBE+D3, with spin. That is revPBE, a GGA functional, with the D3(BJ) correction for dispersion forces. DFT starts from a learned potential's guess (PET-MAD or PET-OMat) where that lies near the starting structure, and from the starting structure too where the guess goes far. A few collinear magnetic orders are tried wherever a moment survives, and the relaxation keeps the starting symmetry unless such an order lowers it. All this is at 0 K, for perfectly ordered crystals, without zero-point energy, spin–orbit coupling or a Hubbard U."}, "values": {"volume_Å3_per_atom": 19.18, "density_g_per_cm3": 4.22, "formation_energy_eV_per_atom": -0.8, "band_gap_eV": 2.42, "least_direct_gap_eV": 2.42, "magnetic_order": "none"}, "structure": {"cell": {"a": 3.777, "c": 6.212}, "sites": [["Zn", "2b", "1/3", "2/3", 0], ["S", "2b", "1/3", "2/3", 0.3734]], "relaxed_in": "revPBE+D3", "starting_structure": "a measured one from the Crystallography Open Database", "before_relaxation": {"space_group": "P6_3mc", "cell": {"a": 3.823, "c": 6.261}, "sites": [["Zn", "2b", "1/3", "2/3", 0], ["S", "2b", "1/3", "2/3", 0.3748]]}}, "measured": ["Measured at an unlisted temperature: a = 3.823 Å and c = 6.261 Å (Kisi and Elcombe, Acta Crystallographica C, 1989; COD 1100044). The relaxed volume is 3.2% smaller. In the measured cell, the relaxed fractional coordinates put every atom within 0.01 Å of its measured place."], "notes_on_the_results": {"notes": ["Relaxed ZnS: space group P6_3mc, 4 atoms in the primitive cell, 19.18 Å³ per atom, 4.22 g/cm³", "Neighbours: Zn has 4 S at 2.32 Å [ZnS₄ tetrahedron]. S has 4 Zn at 2.32 Å. The shortest Zn–Zn distance is 3.78 Å.", "Formation energy: −0.800 eV per atom, from hcp Zn (space group P6_3/mmc) and orthorhombic S₈ (space group Fddd).", "Magnetism: no moments survive from a start with parallel spins.", "Band gap (revPBE+D3): 2.42 eV, direct, at Γ."]}, "run_times": {"this_calculation": ["revPBE+D3 single point, 2 runs (4 atoms): 3 s (600 k-points) and 9 s (144 k-points, spin-polarised) on 4 vCPUs (Intel Xeon).", "revPBE+D3 relaxation (4 atoms, 144 k-points, 5 steps): 6 s on 4 vCPUs (Intel Xeon).", "revPBE+D3 single point with band energies, 2 runs (4 atoms, 144 k-points): 3 s (bands at 3 k-points) and 8 s (bands at 88 k-points) on 4 vCPUs (Intel Xeon).", "s-dftd3, D3 dispersion energies at several volumes (4 atoms): 1 s on 4 vCPUs (AMD EPYC).", "Together these used 2.0 vCPU-minutes."]}}